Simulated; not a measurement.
{"formula": "InCrCl4", "space_group": "C2/c", "property": "relaxed structure and formation energy", "method": {"name": "r²SCAN+U+rVV10 (U = 1 eV on Cr)", "program": "dft", "known_error": "On oxides and halides with a U in our tests, it missed measured formation enthalpies by 0.03 eV per atom and volumes by 2% on average. Its competing phases and elements may have used any of our builds. Put on one zero, their energies agreed within 0.13 meV per atom in nine of ten, but about one magnetic run in fifty ended in another state."}, "notes": ["A learned potential took the relaxation's first steps, and DFT finished it. No distortion of lower symmetry was looked for, except any that an order of spins or orbitals brings, so the crystal may be unstable against one.", "The hull is built from a list of measured and predicted phases of these elements, in the same method. Most of those were relaxed by a learned potential and then loosely by DFT, which in a few left the potential's cell as it was.", "The energies of the metals with a U, and of O₂, F₂ and Cl₂, each have a shift that is fitted to measured formation enthalpies.", "A label such as Cl1 counts that element's sites, in the structure's order.", "The formation energy is relative to fcc In, Cr's fitted energy and Cl₂'s fitted energy.", "Our list of phases has no other structure of this formula, so none was compared.", "In our tests on five chlorides and bromides, the gap in r²SCAN with a U was up to 1.5 eV too narrow.", "r²SCAN+U+rVV10 can choose the wrong magnetic order, or give one to a crystal that really has none."], "caution": "Some of these results are doubtful; see the notes after them.", "structure": {"cell": {"a": 9.118, "b": 12.738, "c": 5.936, "beta": 114.53}, "sites": [["In", "4e", 0, 0.1521, 0.25], ["Cr", "4e", 0, 0.5727, 0.25], ["Cl", "8f", 0.1634, 0.4415, 0.177], ["Cl", "8f", 0.1547, 0.2965, 0.6862]], "relaxed_in": "r²SCAN+U+rVV10 (U = 1 eV on Cr)", "before_relaxation": {"source": "a calculated one from the Alexandria database", "space_group": "C2/c", "cell": {"a": 9.634, "b": 13.444, "c": 6.167, "beta": 107.37}, "sites": [["In", "4e", 0, 0.2095, 0.25], ["Cr", "4e", 0, 0.5663, 0.25], ["Cl", "8f", 0.1412, 0.4397, 0.1386], ["Cl", "8f", 0.1545, 0.3122, 0.6888]]}}, "values": {"formation_energy_eV_per_atom": -1.235, "energy_above_hull_meV_per_atom": 61, "band_gap_eV": 1.47, "gap_is_direct": false, "least_direct_gap_eV": 1.49, "density_g_per_cm3": 3.27, "volume_Å3_per_atom": 26.13, "magnetic_order": "ferromagnetic", "kind_of_order_is_decided_in_this_method": false, "net_moment_μB_per_formula_unit": 3.0, "dimensions_of_bonding": 3, "is_polar": false, "nearest_neighbours_Å": {"Cr–Cl": 2.31, "In–Cl": 3.01}, "neighbours": {"In": "4 Cl (2 at 3.01 and 2 at 3.08 Å) [InCl₄, all to one side, with angles of 71, 94, 105 and 155°]", "Cr": "6 Cl (2 at 2.31, 2 at 2.35 and 2 at 2.40 Å) [CrCl₆ octahedron, angles 85 to 94°]", "Cl1": "2 Cr at 2.35 and 2.40 Å (95° apart)", "Cl2": "1 Cr at 2.31 Å and 2 In at 3.01 and 3.08 Å"}, "shortest_distances_of_other_pairs_Å": {"Cr–Cr": 3.5}, "lowest_mixture_of_other_formulas": [{"formula": "CrCl2", "space_group": "Cmc2_1", "share_of_atoms": 0.5, "formation_energy_eV_per_atom": -1.348, "structure_is_by_analogy": true}, {"formula": "InCl3", "space_group": "C2/m", "share_of_atoms": 0.278, "formation_energy_eV_per_atom": -1.377, "structure_is_by_analogy": true}, {"formula": "In7Cl9", "space_group": "Pa-3", "share_of_atoms": 0.222, "formation_energy_eV_per_atom": -1.074, "structure_is_from": "the Materials Project"}], "energy_above_that_mixture_meV_per_atom": 61}, "notes_on_the_results": {"notes": ["The crystal's relaxation moved far from the starting structure.", "Through its 4 Cl, In shares edges with 2 In, and corners with 4 Cr. Through its 6 Cl, Cr shares edges with 2 Cr, and corners with 4 In.", "The CrCl₂ in the mixture lies 2 meV per atom below a measured form, which is in space group Pnnm (COD 2310476).", "The magnetic order is undecided, since the lowest states are too close to rank with confidence.", "The gap depends on the order: in r²SCAN+U+rVV10 and on the same k-points, another state, with opposed spins and no net moment, has a gap that is 0.13 eV wider.", "Occupations of the d shells' natural orbitals, out of 1 for each spin, with U = 1 eV on Cr: Cr, majority 0.99 × 2, 0.98, 0.39, 0.37 and minority 0.26, 0.25, 0.09, 0.08 × 2.", "The band gap is indirect, from Γ to the zone-boundary point k = (0.5, 0.5, −0.5). Both edges of the gap belong to the majority spin. The least direct gap within one spin lies at Γ. Here k is in the reciprocal axes of the conventional cell."]}, "run_times": {"relaxation_and_ground_state": ["The learned potential PET-OMat, first guess at the structure, which DFT may not use (12 atoms): 9 s on 4 vCPUs (Intel Xeon).", "r²SCAN+U+rVV10 single point, 7 runs (12 atoms): from 12 s (36 k-points, light settings) to 30 s (40 k-points, spin-polarised, light settings) on 4 vCPUs (Intel Xeon), summing to 2.2 min.", "r²SCAN+U+rVV10 single point, 14 runs (spin-polarised, light settings): from 5 s (12 atoms, 48 k-points) to 26 s (24 atoms, 40 k-points) on 16 vCPUs, summing to 2.7 min.", "r²SCAN+U+rVV10 relaxation, 5 runs (spin-polarised): from 10 s (12 atoms, 36 k-points, 2 steps) to 47 s (24 atoms, 80 k-points, 2 steps) on 16 vCPUs (Intel Xeon), summing to 2.4 min.", "r²SCAN+U+rVV10 single point with band energies, 2 runs (12 atoms, 160 k-points, spin-polarised): 12 s (bands at 91 k-points) and 26 s (bands at 31 k-points) on 16 vCPUs.", "Together these used 1.7 vCPU-hours."]}}